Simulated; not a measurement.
{"formula": "NaTl2TiCl6", "space_group": "P-1", "property": "magnetic ground state among collinear orders", "method": {"name": "r²SCAN+U+rVV10 (U = 1.4 eV on Ti)", "program": "dft", "known_error": "On oxides and halides with a U in our tests, it told rightly whether a magnet has a net moment or is an antiferromagnet in 158 of 184, missed measured ordered moments by 0.3 μB on average, and gave an order to 10 of 11 that really have none. Its competing phases and elements may have used any of our builds. Put on one zero, their energies agreed within 0.13 meV per atom in nine of ten, but about one magnetic run in fifty ended in another state."}, "notes": ["The moments are spins alone, and a site's is that within a sphere whose radius is about 0.4 of its atom's shortest bond.", "The values with spin–orbit coupling rest on a further run, with no atom moved and the spins started along c. All the others leave it out.", "In our tests on five chlorides and bromides, the gap in r²SCAN with a U was up to 1.5 eV too narrow.", "A U can give moments to a compound with one d electron that really has none, as it does the metal SrVO₃, and VO₂, whose ions really pair.", "With a U, an order of the d orbitals can distort a crystal far more than it really does."], "caution": "Some of these results are doubtful; see the notes after them.", "values": {"magnetic_order": "antiferromagnetic", "kind_of_order_is_decided_in_this_method": false, "net_moment_μB_per_formula_unit": 0.0, "site_moments_μB": {"Ti": [0.83, -0.83]}, "with_spin_orbit": {"sizes_of_spin_moments_μB": {"Ti": 0.83}}, "without_it_on_the_same_k_points": {"sizes_of_spin_moments_μB": {"Ti": 0.83}}, "list_of_orders": [{"order": "the ground state's order (spins opposed in none of the Ti–Ti pairs at 6.99 Å, none at 7.08 Å and all at 7.14 Å)", "energy_meV_per_magnetic_atom": -0.4}, {"order": "spins opposed in all of the Ti–Ti pairs at 6.99 Å, all at 7.08 Å and all at 7.14 Å", "energy_meV_per_magnetic_atom": -0.2}, {"order": "spins opposed in none of the Ti–Ti pairs at 6.99 Å, all at 7.08 Å and all at 7.14 Å", "energy_meV_per_magnetic_atom": -0.2}, {"order": "spins opposed in all of the Ti–Ti pairs at 6.99 Å, none at 7.08 Å and all at 7.14 Å", "energy_meV_per_magnetic_atom": -0.2}, {"order": "parallel spins", "energy_meV_per_magnetic_atom": 0}]}, "structure": {"cell": {"a": 6.991, "b": 7.078, "c": 7.136, "alpha": 119.44, "beta": 118.7, "gamma": 90.02}, "sites": [["Na", "1a", 0, 0, 0], ["Tl", "2i", 0.2526, 0.7423, 0.5003], ["Ti", "1e", 0.5, 0.5, 0], ["Cl", "2i", 0.2027, 0.3076, 0.9848], ["Cl", "2i", 0.269, 0.2826, 0.5263], ["Cl", "2i", 0.3248, 0.7971, 0.0156]], "relaxed_in": "r²SCAN+U+rVV10 (U = 1.4 eV on Ti)", "starting_structure": "a calculated one from the Alexandria database"}, "ground_state": {"method": "r²SCAN+U+rVV10", "program": "dft", "energy_above_hull_meV_per_atom": 0}, "notes_on_the_results": {"notes": ["By their coarse meshes of k-points, the list's energies can be several meV off.", "The lowest orders that were compared lie within 1 meV per magnetic atom of each other, so in this method the crystal would order only below about 10 K, if at all, unless other pairs of spins couple more strongly.", "The crystal's relaxation began in space group R-3 with 10 atoms in the primitive cell, and didn't keep that symmetry.", "The magnetic order is undecided, since the lowest states are too close to rank with confidence. One of them has a net moment of 1.0 μB per formula unit, and the values are for another. Spins are parallel out to 7.08 Å, and opposed in all of the Ti–Ti pairs at 7.14 Å and in all at 7.17 Å. The spins form alternating (001) layers, 5.2 Å apart. With its spins parallel, the net moment is 1.00 μB per formula unit, which counts the spin outside the spheres too.", "This is the lowest state found from nine collinear starts. The list's distances and energies, per Ti, are from rougher runs with fewer k-points, on the structure relaxed from parallel spins. With the full k-points, and relaxed only where that promised a gain, this state lies 0.4 meV per Ti below parallel spins. Relaxing this order promised next to no gain, so its structure is the one to which the parallel start relaxed. The gap depends on the order: in r²SCAN+U+rVV10 and on the same k-points, another state, with a net moment of 1.0 μB per formula unit, has a gap that is 0.07 eV narrower. In the rougher runs, an opposed order at −0.2 meV per Ti has a gap in r²SCAN+U+rVV10 that is 0.20 eV wider than parallel spins'. The list leaves out further states, from −0.2 up.", "The electrons with a U may settle in several states, and this is the lowest that a search found in this cell. The orbitals with a U have less symmetry than the starting structure, and the atoms were free to follow. A run that starts from free atoms' orbitals, with high parallel spins, ends instead in a metal. That lies 41 meV per atom above the lowest state that a search of the orbitals finds, with both on a starting guess that a learned potential had relaxed and DFT hadn't."]}}